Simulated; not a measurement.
{"title": "The residual resistivity of NiSi (MnP type) with Sb on sites of Si, 12.0 for each 100 of all its sites, which is 24% of its Si sites", "composition, at.%": {"Ni": 50.0, "Si": 38.0, "Sb": 12.0}, "the perfect crystal": "NiSi (MnP type), Pnma (62)", "series": ["The residual resistivity of NiSi (MnP type) with Sb on sites of Si", "The residual resistivity of NiSi (MnP type) with defects, about 12 for each 100 of all the crystal's sites", "The residual resistivity of silicides with Sb on sites of Si, about 12 for each 100 of all the crystal's sites"], "method": "The Kubo–Greenwood formula, summed by our own script on the levels and velocities of plane-wave PAW DFT in VASP 6.6.1, in r²SCAN, PBEsol and LDA, all on structures that PBEsol relaxed at 400 eV on 2×2×2 k-points. Each method has one self-consistent run on each cell, on 8 other inequivalent k-points, at 400 eV, with a Gaussian smearing of 0.1 eV and the PBE PAW datasets Si, Ni and Sb. These cells have no spin, since PBEsol, begun with parallel moments, had kept none over 0.15 μB by the end of its relaxation, though its iterations can lose weak ones. A periodic cell conducts perfectly by itself, so each one's conductivity, as a mean over directions, was summed with an added scattering rate η of 0.1 to 0.5 eV (a Lorentzian's half width), and fitted to 1/(ρ + aη) + cη. The result is the cells' mean ρ, and the extrapolation is our own. The atoms are at rest, so it leaves out phonons, as well as grain boundaries, surfaces, spin–orbit coupling and localisation beyond the cell.", "structures found by": "Three supercells of different shapes each had 96 Ni and 96 Si sites. In each, 23 random Si atoms were replaced by Sb. Each cell was shaken and relaxed on the learned potential PET-MAD, and PBEsol then relaxed its atoms and its cell. The disorder is frozen in, and wasn't annealed. We didn't calculate whether the crystal would hold so much, or would hold it in this form, so a real film may instead have other defects, clusters or a second phase.", "our tests": "We compared about 680 of our results with about 3 defects for each 100 sites, in PBEsol, with the dilute limit by another method and program, which they needn't match exactly. In hosts with ample carriers, about 530 defects with no spin gave a median of 0.99 times that limit, with four fifths between 0.78 and 1.22 times, and all between 0.3 and 2.5. Another 70 weak scatterers, whose limit is under 5 µΩ·cm, gave 0.8 to 2.3 times, and 34 that were run with spin 0.2 to 1.9. In semimetals and other hosts with few carriers, 46 gave 0.1 to 3.3 times. That leaves out the cases that we call unresolved and ten whose guests lay in another place, and no larger amount was compared. The functionals share these errors, so their spread is no bound on them.", "lab check": "This method narrowly passed its lab check on crystals. r²SCAN (or PBEsol, for three with moments) was off by a factor of 1.32 on average, where our limit for passing is 1.35, against the measured residual resistivities of 21 crystals with 2 to 26% of vacancies or solutes. It gave 0.6 to 1.3 times the measured value, but 3.5 times for one nitride whose perfect crystal is unstable. It put in the right order all ten pairs that differ only in amount, and whose measured values differ by over 20%. None had interstitials or exchanged atoms, and none was of NiAl, TiN, Ru, Mo, Rh or Ir.", "doubts": ["Some of these results are doubtful; see the notes after them."], "results": {"r²SCAN": {"the residual resistivity, in µΩ·cm": 53.1, "the same from each cell alone, µΩ·cm": [40.4, 64.8, 54.2], "the same from η of 0.2 to 0.6 eV, µΩ·cm": 57.7, "the same for the perfect crystal, which should give zero, µΩ·cm": 0.9, "states at the Fermi level, per eV and atom": 0.36, "the perfect crystal's states there": 0.26}, "PBEsol": {"the residual resistivity, in µΩ·cm": 50.7, "the same from each cell alone, µΩ·cm": [39.4, 60.5, 52.0], "the same from η of 0.2 to 0.6 eV, µΩ·cm": 54.9, "the same for the perfect crystal, which should give zero, µΩ·cm": 1.0, "states at the Fermi level, per eV and atom": 0.38, "the perfect crystal's states there": 0.27}, "LDA": {"the residual resistivity, in µΩ·cm": 50.3, "the same from each cell alone, µΩ·cm": [40.0, 59.3, 51.5], "the same from η of 0.2 to 0.6 eV, µΩ·cm": 54.5, "the same for the perfect crystal, which should give zero, µΩ·cm": 0.9, "states at the Fermi level, per eV and atom": 0.38, "the perfect crystal's states there": 0.27}}, "the methods' range, as % of their mean": 5, "the resistivity over the number of defects for each 100 of all the sites, µΩ·cm": {"r²SCAN": 4.4, "PBEsol": 4.2, "LDA": 4.2}, "each element's rough share of the states at the Fermi level within the atoms' spheres, in r²SCAN, %": {"Ni": 80, "Si": 14, "Sb": 7}, "the relaxed cells, in PBEsol": {"density, g/cm³": 6.9, "the perfect crystal's density, g/cm³": 6.09, "swelling over the perfect crystal with as many sites, % by volume (unsure by 0.5 points or more)": 11.1, "the largest principal strain of any cell against the perfect crystal, at equal volumes, % (unsure by up to 2 points)": 4.7, "rms move of the atoms from their sites, Å": 0.22, "shortest and typical distance from an atom of the first element to the nearest of the second, Å": {"Sb–Sb": [3.0, 3.18], "Sb–Si": [2.82, 2.93], "Sb–Ni": [2.39, 2.45], "Si–Si": [2.54, 2.75], "Si–Ni": [2.19, 2.28], "Ni–Ni": [2.37, 2.56]}}, "the first cell": {"vectors, Å": [[0.0, 7.051, -11.768], [-10.241, -6.964, -5.833], [-10.249, 6.972, 5.838]], "atoms, Å": [["Si", -14.29, 0.78, -5.34], ["Si", -13.76, 2.66, -2.41], ["Si", -11.22, 2.6, -0.64], ["Si", -11.24, 9.54, -6.33], ["Si", -11.76, 7.9, -9.38], ["Si", -14.49, 4.57, -11.28], ["Si", -13.82, 6.22, -8.29], ["Si", -11.24, 6.14, -6.3], ["Si", -14.35, 4.45, -5.24], ["Si", -13.71, 6.12, -2.44], ["Si", -11.28, 6.17, -0.59], ["Si", -11.88, 4.42, -3.47], ["Si", -14.33, 4.4, 0.48], ["Si", -3.5, -0.93, -2.53], ["Si", -11.12, 13.21, -6.23], ["Si", -14.32, 7.95, -5.37], ["Si", -3.52, 2.61, -8.37], ["Si", -11.24, 9.62, -0.59], ["Si", -11.94, 7.91, -3.47], ["Si", -9.18, -2.63, -5.24], ["Si", -8.53, -0.95, -2.53], ["Si", -6.05, 6.1, -12.1], ["Si", -6.74, -2.55, -3.44], ["Si", -8.58, 2.58, -8.39], ["Si", -6.74, 0.89, -9.31], ["Si", -9.19, 0.93, -5.37], ["Si", -6.56, 0.79, -3.45], ["Si", -9.16, 0.81, 0.46], ["Si", -6.1, 9.68, -6.51], ["Si", -6.73, 7.93, -9.35], ["Si", -9.19, 4.48, -11.21], ["Si", -8.59, 6.24, -8.41], ["Si", -6.62, 4.45, -9.51], ["Si", -8.74, 6.16, -2.45], ["Si", -6.05, 6.07, -0.33], ["Si", -6.75, 4.5, -3.41], ["Si", -9.35, 4.43, 0.41], ["Si", -16.44, 6.27, -12.21], ["Si", -6.55, 4.37, 2.37], ["Si", -9.35, 7.89, -5.41], ["Si", -6.38, 7.93, -3.5], ["Si", -9.35, 7.91, 0.34], ["Si", -18.96, 2.58, -2.43], ["Si", -16.36, 2.72, -0.52], ["Si", -17.0, 0.9, -3.4], ["Si", -9.24, 11.39, -5.17], ["Si", -18.83, 6.25, -8.36], ["Si", -16.95, 4.45, -9.43], ["Si", -4.19, 0.87, -5.41], ["Si", -1.56, 0.85, -3.47], ["Si", -4.06, 0.77, 0.53], ["Si", -11.87, 0.91, -15.17], ["Si", -4.17, 4.46, -11.18], ["Si", -3.48, 6.13, -8.36], ["Si", -11.27, -0.86, -12.28], ["Si", -1.59, 4.42, -9.34], ["Si", -3.95, 4.4, -5.4], ["Si", -13.67, -0.83, -8.38], ["Si", -11.89, -2.6, -9.41], ["Si", -14.44, -2.59, -5.31], ["Si", -13.82, -0.79, -2.43], ["Si", -11.17, 6.18, -12.12], ["Si", -11.82, -2.53, -3.33], ["Si", -14.47, 0.88, -11.23], ["Si", -11.25, 2.74, -6.44], ["Si", -11.74, 0.87, -9.3], ["Si", -9.26, -6.09, -5.23], ["Si", -8.62, 2.84, -14.3], ["Si", -6.01, 2.77, -12.25], ["Si", -16.97, 8.01, -9.39], ["Si", -9.34, -2.65, -11.27], ["Si", -8.77, -0.91, -8.28], ["Si", -6.03, -0.86, -6.34], ["Ni", -15.38, 0.93, -1.83], ["Ni", -12.85, 2.75, -4.77], ["Ni", -10.31, 2.75, -4.33], ["Ni", -12.72, 0.91, -1.23], ["Ni", -15.35, 7.97, -7.71], ["Ni", -12.74, 2.68, 1.09], ["Ni", -10.26, 2.49, 1.42], ["Ni", -12.74, 7.82, -7.02], ["Ni", -15.37, 4.55, -7.7], ["Ni", -12.87, 6.19, -10.58], ["Ni", -10.21, 6.27, -9.99], ["Ni", -12.8, 4.52, -6.91], ["Ni", -15.21, 4.39, -1.63], ["Ni", -12.85, 6.16, -4.7], ["Ni", -10.36, 6.24, -4.04], ["Ni", -12.75, 4.37, -1.2], ["Ni", -5.12, 4.58, -13.49], ["Ni", -12.88, 6.2, 1.06], ["Ni", -10.28, 6.31, 1.51], ["Ni", -12.76, 11.6, -6.91], ["Ni", -5.06, 0.77, -7.71], ["Ni", -12.87, 9.68, -4.74], ["Ni", -10.39, 9.6, -4.18], ["Ni", -12.81, 7.91, -1.22], ["Ni", -10.15, 4.6, -13.56], ["Ni", -7.68, -0.83, -4.76], ["Ni", -5.13, -0.9, -4.12], ["Ni", -7.63, 4.41, -12.92], ["Ni", -10.17, 1.09, -7.66], ["Ni", -7.63, 2.74, -10.61], ["Ni", -5.13, 2.64, -10.02], ["Ni", -7.7, 0.67, -7.1], ["Ni", -10.14, 0.59, -1.63], ["Ni", -7.65, 2.48, -4.5], ["Ni", -5.2, 2.85, -4.28], ["Ni", -7.6, 0.58, -1.2], ["Ni", -10.27, 7.69, -7.61], ["Ni", -7.76, 2.77, 1.27], ["Ni", -5.2, 2.5, 1.65], ["Ni", -7.68, 7.96, -7.03], ["Ni", -10.16, 4.48, -7.61], ["Ni", -7.7, 6.22, -10.61], ["Ni", -5.14, 6.21, -9.93], ["Ni", -7.65, 4.4, -7.51], ["Ni", -10.3, 4.5, -1.81], ["Ni", -7.74, 6.46, -4.49], ["Ni", -5.1, 6.0, -4.1], ["Ni", -7.69, 4.61, -1.16], ["Ni", -10.25, 11.39, -7.2], ["Ni", -7.73, 6.05, 1.14], ["Ni", -15.44, -0.79, -3.99], ["Ni", -7.62, 11.39, -6.84], ["Ni", -10.32, 7.83, -1.85], ["Ni", -7.69, 9.57, -4.82], ["Ni", -15.46, 2.79, -10.26], ["Ni", -7.65, 7.62, -1.12], ["Ni", -10.26, 7.87, 4.1], ["Ni", -18.12, 2.48, -4.63], ["Ni", -15.27, 2.46, -4.07], ["Ni", -17.9, 1.02, -1.05], ["Ni", -10.27, 11.45, -1.82], ["Ni", -17.97, 6.23, -10.56], ["Ni", -15.47, 6.18, -9.87], ["Ni", -17.99, 4.51, -7.12], ["Ni", -5.07, 0.52, -1.72], ["Ni", -2.6, 2.55, -4.81], ["Ni", -10.34, -4.33, -9.98], ["Ni", -2.51, 0.56, -1.17], ["Ni", -5.13, 7.87, -7.7], ["Ni", -12.91, -4.29, -4.5], ["Ni", -10.3, -4.32, -3.98], ["Ni", -12.81, 0.78, -12.86], ["Ni", -4.97, 4.38, -7.89], ["Ni", -2.58, 6.14, -10.55], ["Ni", -10.26, -0.75, -15.72], ["Ni", -2.52, 4.34, -7.13], ["Ni", -5.11, 4.59, -1.79], ["Ni", -12.83, -0.73, -10.59], ["Ni", -10.35, -1.0, -9.98], ["Ni", -12.88, -2.53, -7.1], ["Ni", -15.43, 4.7, -13.45], ["Ni", -12.95, -1.03, -4.62], ["Ni", -10.17, -0.97, -4.08], ["Ni", -12.81, 4.74, -12.85], ["Ni", -15.3, 0.56, -7.52], ["Ni", -12.91, 2.44, -10.57], ["Ni", -10.2, 2.65, -9.95], ["Ni", -12.75, 0.95, -7.04], ["Ni", -10.21, 0.83, -13.63], ["Ni", -7.72, -4.33, -4.74], ["Ni", -15.5, 2.83, 1.71], ["Ni", -7.6, 1.26, -13.13], ["Ni", -10.19, -2.67, -7.83], ["Ni", -7.83, -1.0, -10.37], ["Ni", -15.32, 6.29, -4.07], ["Ni", -7.7, -2.59, -6.91], ["Sb", -11.73, 0.89, -3.51], ["Sb", -14.42, 0.93, 0.53], ["Sb", -13.76, 9.73, -8.27], ["Sb", -11.81, 4.42, -9.34], ["Sb", -11.54, 4.44, 2.43], ["Sb", -9.15, 0.83, -11.27], ["Sb", -6.21, 2.64, -6.53], ["Sb", -8.79, 2.57, -2.34], ["Sb", -6.18, 2.58, -0.61], ["Sb", -8.86, 9.69, -8.28], ["Sb", -6.18, 6.06, -6.41], ["Sb", -8.99, 4.49, -5.39], ["Sb", -8.73, 6.07, 3.48], ["Sb", -8.65, 9.54, -2.49], ["Sb", -16.38, 2.6, -6.36], ["Sb", -16.47, 6.29, -6.35], ["Sb", -3.65, 2.5, -2.46], ["Sb", -11.32, -4.32, -6.31], ["Sb", -13.9, 2.79, -14.03], ["Sb", -11.24, 2.74, -12.34], ["Sb", -11.19, -0.86, -6.41], ["Sb", -13.97, 2.61, -8.3], ["Sb", -16.86, 4.28, -3.38]]}, "notes_on_the_results": {"doubts": ["A cell changed its shape by 5%, which a film's surroundings might not allow."]}, "run_times": ["relaxations with the learned potential PET-MAD, and not DFT, 4 runs (192 atoms): 35 to 1,887 s each on 4 vCPUs (AMD EPYC).", "PBEsol test for moments, in VASP, 4 runs (192 atoms): 892 to 1,889 s each on 32 vCPUs (AMD EPYC, Intel Xeon).", "PBEsol relaxation, in VASP, 5 runs (192 atoms): 1,299 to 4,363 s each on 32 vCPUs (AMD EPYC, Intel Xeon).", "r²SCAN single point with optical matrix elements, in VASP, 6 runs (192 atoms): 1,381 to 4,211 s each on 32 vCPUs (AMD EPYC, Intel Xeon).", "PBEsol single point with optical matrix elements, in VASP, 6 runs (192 atoms): 1,241 to 3,067 s each on 32 vCPUs (AMD EPYC, Intel Xeon).", "LDA single point with optical matrix elements, in VASP, 6 runs (192 atoms): 884 to 2,176 s each on 32 vCPUs (AMD EPYC, Intel Xeon)."]}